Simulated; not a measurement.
{"formula": "Ba3Si6O12N2", "space_group": "P-3", "property": "Seebeck coefficient against doping and temperature", "of": {"carriers": "holes"}, "method": {"name": "Boltzmann equation at a constant relaxation time, on r²SCAN's bands with spin–orbit coupling", "program": "The DFT code and BoltzTraP2 26.3.1"}, "notes": ["BoltzTraP2 interpolated the bands from 59 k-points that symmetry leaves distinct, and misses further points near the edges by about 2 meV.", "Each mass is that of one parabolic band with as many holes and the same conductivity or Seebeck coefficient.", "The values without an axis are for grains of all orientations side by side.", "While one sign of carrier conducts, the coefficient depends on how the relaxation time changes with energy, and not on its length. The second set of values has scattering in proportion to the density of states, which in doped crystals missed measurements by more, nearly always falling short, and sometimes had the wrong sign.", "The highest power factor is sought among the dopings of 10¹⁷ to 10²¹ per cm³ that give the coefficient the carriers' own sign, and leave the Fermi level within 0.5 eV of the gap.", "Doping only moves the Fermi level in the static crystal's bands, which is crude at 10²¹ per cm³. Phonon drag and polarons are left out, and whether the crystal can be so doped or so heated isn't calculated.", "The remaining notes are on the crystal's structure and ground state.", "The gap in r²SCAN is typically 20 to 30% too narrow, by our tests."], "caution": "Some of these results are doubtful; see the notes after them.", "structure": {"cell": {"a": 7.521, "c": 6.487}, "sites": [["Ba", "1a", 0, 0, 0], ["Ba", "2d", "1/3", "2/3", 0.102], ["Si", "6g", 0.1713, 0.4068, 0.6103], ["O", "6g", 0.0154, 0.3178, 0.4101], ["O", "6g", 0.0615, 0.3607, 0.8283], ["N", "2d", "1/3", "2/3", 0.5647]], "relaxed_in": "r²SCAN", "starting_structure": "a calculated one from the Materials Project"}, "values": {"net_doping_per_cm3": [1e+18, 1e+19, 1e+20, 1e+21], "seebeck_coefficient_microvolt_per_K": {"300 K": [666, 469, 281, 121], "600 K": [758, 560, 363, 170], "900 K": [785, 587, 389, 189]}, "seebeck_coefficient_with_scattering_by_density_of_states_microvolt_per_K": {"300 K": [546, 349, 164, 50], "600 K": [676, 478, 283, 112], "900 K": [734, 535, 338, 148]}, "seebeck_coefficient_by_axis_microvolt_per_K": {"a": {"300 K": [649, 451, 263, 103], "600 K": [747, 549, 352, 163], "900 K": [781, 582, 384, 186]}, "c": {"300 K": [689, 492, 303, 138], "600 K": [770, 571, 373, 176], "900 K": [790, 591, 392, 190]}}, "conductivity_over_relaxation_time_1e18_per_ohm_m_s": {"300 K": [0.0092, 0.091, 0.87, 6.7], "600 K": [0.0058, 0.058, 0.57, 5.0], "900 K": [0.0042, 0.042, 0.42, 3.8]}, "conductivity_over_relaxation_time_by_axis_1e18_per_ohm_m_s": {"a": {"300 K": [0.0077, 0.077, 0.72, 4.9], "600 K": [0.0043, 0.043, 0.42, 3.5], "900 K": [0.003, 0.03, 0.3, 2.6]}, "c": {"300 K": [0.012, 0.12, 1.2, 10], "600 K": [0.0089, 0.089, 0.88, 8.0], "900 K": [0.0067, 0.066, 0.66, 6.0]}}, "fermi_level_below_the_valence_band_top_eV": {"300 K": [-0.13, -0.07, 0.0, 0.07], "600 K": [-0.34, -0.22, -0.1, 0.04], "900 K": [-0.56, -0.38, -0.2, -0.01]}, "conductivity_mass_in_electron_masses": {"300 K": [3.1, 3.1, 3.2, 4.2], "600 K": [4.8, 4.8, 4.9, 5.7], "900 K": [6.7, 6.7, 6.8, 7.5]}, "seebeck_mass_in_electron_masses": {"300 K": [3.8, 3.8, 4.0, 4.6], "600 K": [3.9, 3.9, 3.9, 3.7], "900 K": [3.2, 3.2, 3.2, 2.9]}, "highest_power_factor_over_relaxation_time_1e10_W_per_m_K2_s": {"300 K": 11, "600 K": 15, "900 K": 13}, "doping_at_that_power_factor_per_cm3": {"300 K": 6e+20, "600 K": 8e+20, "900 K": 9e+20}, "seebeck_coefficient_at_that_power_factor_microvolt_per_K": {"300 K": 156, "600 K": 186, "900 K": 195}, "gap_of_these_bands_eV": 5.33}, "ground_state": {"method": "r²SCAN", "program": "dft", "energy_above_hull_meV_per_atom": 0, "magnetic_order": "none"}, "notes_on_the_results": {"notes": ["The bands have a gap of 5.33 eV, against a gap of 5.33 eV without spin–orbit coupling.", "Within 0.3 eV of their top, the valence bands have maxima at A (one valley), at L (3 valleys, 0.05 eV lower) and at A (one valley, 0.10 eV lower). Valleys with a barrier of under 15 meV between them count as one."], "on_the_method": {"known_error": "In our only tests with gaps over 1 eV in r²SCAN, on three oxides and TiCoSb, whose gaps reach 2.2 eV, it fell short of all 14 measured coefficients, typically by a third."}}, "run_times": {"this_property": ["r²SCAN+SOC single point with band energies, 3 runs (23 atoms, 36 k-points): from 14 s (bands at 4 k-points) to 36 s (bands at 67 k-points) on 16 vCPUs (AMD EPYC), summing to 71 s.", "BoltzTraP2, band interpolation and Boltzmann transport (23 atoms, 11 bands, 59 irreducible k-points): 5 s on 4 vCPUs (AMD EPYC).", "BoltzTraP2, band interpolation and search for valleys (23 atoms, 11 bands, 59 irreducible k-points): 3 s on 4 vCPUs (AMD EPYC).", "Together these used 19 vCPU-minutes."]}}